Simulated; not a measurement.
{"formula": "Ta0.722Nb0.278Si2", "space_group": "P6_222", "property": "random alloy", "of": {"alloy": "Ta1-xNbxSi2", "x": 0.278}, "method": {"name": "r²SCAN on a special quasirandom cell of 54 atoms, at 0 K and without the entropy of mixing", "program": "The DFT code, and icet 4.0 for the arrangement", "known_error": "We have no test on such alloys, and in our tests on eight alloys of two metals, the mixing energy missed the measured or fitted one by 17 meV per atom on average, and by 48 in Cu–Au."}, "notes": ["Neither end member was found to have moments, and the cell was calculated without spin.", "The formation energy is relative to bcc Nb, bcc Ta and diamond Si."], "values": {"mixing_energy_meV_per_atom": -0.8, "interaction_parameter_eV_per_shared_site": -0.012, "formation_energy_eV_per_atom": -0.482, "density_g_per_cm3": 8.15, "volume_Å3_per_atom": 14.45, "volume_above_vegards_law_percent": 0.0}, "structure": {"cell": {"a": 4.783, "c": 6.564}, "sites": [[{"Ta": 0.722, "Nb": 0.278}, "3c", 0.5, 0, 0], ["Si", "6i", 0.1584, 0.3168, 0]], "relaxed_in": "r²SCAN", "starting_structure": "one between the relaxed TaSi2 and NbSi2, both begun in the structure of TaSi2, which is a calculated one from the Materials Project"}, "ground_state": {"method": "r²SCAN", "program": "dft", "energy_above_hull_meV_per_atom": 0}, "notes_on_the_results": {"notes": ["The mixing energy takes the end members on the cell's own k-points, and would be −0.7 meV per atom with them on their usual meshes. In our tests on small cells of metals, the k-points left errors of up to 4 meV per atom in the mixing energy.", "The structure is the supercell's average, in TaSi2's symmetry, and the atoms lie up to 0.01 Å from its sites. A learned potential took the relaxation's first steps, and DFT finished it."]}, "run_times": {"this_property": ["r²SCAN single point, 6 runs (9 atoms): from 5 s (384 k-points, light settings) to 14 s (648 k-points) on 4 vCPUs (AMD EPYC), summing to 52 s.", "r²SCAN relaxation (9 atoms, 384 k-points, 5 steps): 11 s on 4 vCPUs (AMD EPYC).", "r²SCAN single point with band energies (9 atoms, 384 k-points, bands at 152 k-points): 15 s on 4 vCPUs (AMD EPYC).", "r²SCAN single point with density of states (9 atoms, 180 k-points, 1,440-point k-mesh for the density of states): 8 s on 4 vCPUs (AMD EPYC).", "r²SCAN+SOC single point with density of states (9 atoms, 180 k-points, 1,440-point k-mesh for the density of states): 11 s on 16 vCPUs (AMD EPYC).", "The learned potential PET-MAD, first guess at the structure, which DFT may not use (9 atoms): 12 s on 4 vCPUs (AMD EPYC).", "r²SCAN single point, 6 runs (9 atoms): from 7 s (384 k-points, light settings) to 15 s (384 k-points, spin-polarised, light settings) on 4 vCPUs (AMD EPYC), summing to 67 s.", "r²SCAN single point (54 atoms, 108 k-points): 81 s on 16 vCPUs (AMD EPYC).", "r²SCAN relaxation (9 atoms, 384 k-points, 5 steps): 14 s on 4 vCPUs (AMD EPYC).", "r²SCAN relaxation (54 atoms, 60 k-points, 4 steps): 77 s on 16 vCPUs (AMD EPYC).", "r²SCAN single point with band energies (9 atoms, 384 k-points, bands at 152 k-points): 16 s on 4 vCPUs (AMD EPYC).", "The learned potential PET-MAD, relaxations of the shaken end members, with the choice of their supercell (54 atoms): 32 s on 4 vCPUs (AMD EPYC).", "icet and the learned potential PET-MAD, search for a special quasirandom structure, and its relaxation to start DFT from (54 atoms): 32 s on 4 vCPUs (AMD EPYC).", "Together these used 62 vCPU-minutes.", "Of these, the runs added for a random alloy's supercell (methods run: r²SCAN, a learned potential) used 59 vCPU-minutes.", "A calculation may also rest on runs that weren't added for it.", "Its runs, timed or not, include those on its pure end members."]}}